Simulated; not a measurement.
{"formula": "LaBN2", "space_group": "R-3c", "property": "elastic stiffness", "method": {"name": "r²SCAN, from the stresses under strains of about 1% with the atoms relaxed, at 0 K", "program": "dft", "known_error": "In our tests of r²SCAN on semiconductors and insulators without moments, the bulk modulus was typically 6% from the measured one (167 crystals), and the shear modulus 4%, mostly too high (57)."}, "notes": ["The constants are the independent ones, in Voigt's notation, with x along a and y in the plane of a and b.", "The first three moduli are a polycrystal's, as Hill's means of Reuss's and Voigt's bounds, and they give the sound speeds and the Debye temperature. The hydrostatic bulk modulus is a single crystal's, in the limit of zero pressure. The minimum conductivity is Cahill's estimate of what vibrations alone would carry in the same solid fully disordered, at high temperature, and isn't the crystal's.", "An elastically stable crystal can still have unstable vibrations.", "The remaining notes are on the crystal's structure and ground state.", "The gap in r²SCAN is typically 20 to 30% too narrow, by our tests."], "caution": "The crystal's structure or ground state is in some doubt; see the notes after the results.", "structure": {"cell": {"a": 12.264, "c": 7.205}, "sites": [["La", "18e", 0.4541, 0, 0.25], ["B", "18e", 0.1186, 0, 0.25], ["N", "18e", 0.2393, 0, 0.25], ["N", "18e", 0.8791, 0, 0.25]], "relaxed_in": "r²SCAN", "starting_structure": "a guess, made by putting other elements into another crystal's structure, and relaxing or resizing it with learned potentials"}, "values": {"bulk_modulus_GPa": 144, "shear_modulus_GPa": 55.3, "young_modulus_GPa": 147, "poisson_ratio": 0.33, "elastically_stable": true, "elastic_constants_GPa": {"C11": 300, "C12": 161, "C13": 84.0, "C33": 152, "C44": 41.0, "C14": -6.4}, "density_g_per_cm3": 5.66, "hydrostatic_bulk_modulus_GPa": 131, "bulk_modulus_bounds_GPa": [131, 157], "shear_modulus_bounds_GPa": [52.3, 58.4], "universal_anisotropy_index": 0.78, "bulk_over_shear_modulus": 2.59, "young_moduli_along_x_y_z_GPa": [199, 199, 122], "linear_compressibilities_along_x_y_z_per_TPa": [1.22, 1.22, 5.22], "longitudinal_sound_speed_km_per_s": 6.2, "transverse_sound_speed_km_per_s": 3.13, "mean_sound_speed_km_per_s": 3.51, "debye_temperature_K": 443, "minimum_lattice_thermal_conductivity_W_per_m_K": 1.3}, "ground_state": {"method": "r²SCAN", "program": "dft", "energy_above_hull_meV_per_atom": 16, "magnetic_order": "none"}, "notes_on_the_results": {"notes": ["The remaining notes are on the crystal's structure and ground state.", "The crystal lies 16 meV per atom above another structure of this formula, a measured one (COD 1510926) in space group P-1."]}, "run_times": {"this_property": ["r²SCAN relaxation in a fixed cell for the elastic constants, 5 runs (24 atoms, 4×4×4 k-mesh): from 7 s (1 step) to 21 s (5 steps) on 16 vCPUs (AMD EPYC), summing to 76 s."]}}